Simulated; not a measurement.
{"formula": "Y2MoO6", "space_group": "I4_1/acd", "property": "electric field gradients and quadrupole couplings", "method": {"name": "r²SCAN", "program": "dft", "known_error": "In our tests on 74 crystals, 83 quadrupole couplings of various elements lay typically 10% from the measured ones, and within 25% four times in five, though small ones can be far off."}, "notes": ["The gradients are for atoms at rest. Vzz is the tensor's principal value of largest size. A coupling is the size of eQVzz/h, for the isotope's tabulated quadrupole moment Q (Stone, IAEA, INDC(NDS)-0833, 2021). A site's number counts its element's sites in the structure's order.", "The remaining notes are on the crystal's structure and ground state.", "The gap in r²SCAN is typically 20 to 30% too narrow, by our tests."], "caution": "Some of these results are doubtful; see the notes after them.", "values": {"sites": {"Y": {"Vzz_1e21_V_per_m2": 5.26, "asymmetry": 0.53}, "Mo": {"Vzz_1e21_V_per_m2": -12.3, "asymmetry": 0.0, "isotope": "95Mo", "quadrupole_coupling_size_MHz": 6.56, "highest_NQR_line_MHz": 1.97}, "O1": {"Vzz_1e21_V_per_m2": 1.07, "asymmetry": 0.54, "Vzz_axis": "at 87° to its shortest bond (to Y)", "isotope": "17O", "quadrupole_coupling_size_MHz": 0.661, "highest_NQR_line_MHz": 0.189}, "O2": {"Vzz_1e21_V_per_m2": -3.41, "asymmetry": 0.9, "Vzz_axis": "at 86° to its shortest bond (to Mo)", "isotope": "17O", "quadrupole_coupling_size_MHz": 2.11, "highest_NQR_line_MHz": 0.567}}}, "structure": {"origin_choice": 2, "cell": {"a": 5.474, "c": 30.93}, "sites": [["Y", "16d", 0, 0.25, 0.0366], ["Mo", "8a", 0, 0.25, 0.375], ["O", "16e", 0.2424, 0, 0.25], ["O", "32g", 0.1738, 0.0716, 0.8377]], "relaxed_in": "r²SCAN", "starting_structure": "a guess, made by putting other elements into another crystal's structure, and relaxing or resizing it with learned potentials"}, "ground_state": {"method": "r²SCAN", "program": "dft", "energy_above_hull_meV_per_atom": 18, "magnetic_order": "none"}, "notes_on_the_results": {"notes": ["By Löwdin's projections, O1's p orbital along the axis of Vzz holds 1.67 electrons, and the two across it 1.67 each on average; O2's p orbital along the axis of Vzz holds 1.68 electrons, and the two across it 1.59 each on average. These counts move charge from anions to cations, so they compare only between sites with like neighbours, and to about 0.03 electron. In our tests an imbalance of under 0.2 electron followed the gradient poorly.", "Where the asymmetry is near 1, Vzz's sign and axis say little.", "The remaining notes are on the crystal's structure and ground state.", "The crystal lies 18 meV per atom above another structure of this formula, a measured one (COD 1533443) in space group C2/c."]}, "run_times": {"this_property": ["r²SCAN single point with electric field gradients (36 atoms, 100 k-points): 10 s on 16 vCPUs (AMD EPYC).", "r²SCAN single point (36 atoms, 100 k-points): 14 s on 16 vCPUs (AMD EPYC).", "Together these used 6.4 vCPU-minutes."]}}